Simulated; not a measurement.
{"formula": "FrAs2Se4", "space_group": "P-1", "property": "relaxed structure and formation energy", "method": {"name": "r²SCAN+rVV10", "program": "dft", "known_error": "On compounds with a large volume per atom in our tests, it missed measured formation enthalpies by 0.06 eV per atom and volumes by 1.7% on average."}, "notes": ["A learned potential took the relaxation's first steps, and DFT finished it. No distortion of lower symmetry was looked for, except any that an order of spins or orbitals brings, so the crystal may be unstable against one.", "The values with spin–orbit coupling rest on a further run, with no atom moved. All the others leave it out.", "The hull is built from a list of measured and predicted phases of these elements, in the same method. Most of those were relaxed by a learned potential and then loosely by DFT, which in a few left the potential's cell as it was.", "A label such as As1 counts that element's sites, in the structure's order.", "Our list of phases has no other structure of this formula, so none was compared.", "Nearly all the compounds of Fr from which the hull is built are copies of like elements' compounds, so a missing competing phase is likelier than usual.", "Francium has no stable isotope, so this crystal is radioactive.", "The gap in r²SCAN+rVV10 is typically 20 to 30% too narrow, by our tests."], "values": {"formation_energy_eV_per_atom": -0.457, "energy_above_hull_meV_per_atom": 11, "band_gap_eV": 1.48, "gap_is_direct": false, "least_direct_gap_eV": 1.69, "density_g_per_cm3": 5.48, "volume_Å3_per_atom": 29.79, "magnetic_order": "none", "formation_energy_with_spin_orbit_eV_per_atom": -0.458, "band_gap_with_spin_orbit_eV": 1.47, "least_direct_gap_with_spin_orbit_eV": 1.65, "dimensions_of_bonding": 3, "is_polar": false, "nearest_neighbours_Å": {"As–Se": 2.38, "Se–Se": 2.4, "Fr–Se": 3.58}, "neighbours": {"Fr": "10 Se at 3.58 to 4.07 Å and 1 Fr at 3.96 Å", "As1": "4 Se at 2.38 to 2.83 Å", "As2": "3 Se (2 at 2.41 and 1 at 2.61 Å) [AsSe₃ trigonal pyramid]", "Se1": "2 As at 2.41 and 2.48 Å (103° apart) and 3 Fr (1 at 3.71, 1 at 3.72 and 1 at 3.80 Å)", "Se2": "2 As at 2.38 and 2.83 Å (90° apart) and 1 Fr at 3.67 Å", "Se3": "1 Se at 2.40 Å, 1 As at 2.61 Å (Se–Se–As 111°) and 4 Fr at 3.58 to 4.07 Å", "Se4": "2 As at 2.41 and 2.64 Å (101° apart) and 2 Fr at 3.60 and 3.78 Å"}, "lowest_mixture_of_other_formulas": [{"formula": "FrAsSe3", "space_group": "P2_1", "share_of_atoms": 0.476, "formation_energy_eV_per_atom": -0.589, "structure_is_by_analogy": true}, {"formula": "FrAs2Se3", "space_group": "Pnma", "share_of_atoms": 0.286, "formation_energy_eV_per_atom": -0.543, "structure_is_by_analogy": true}, {"formula": "As2Se3", "space_group": "P2_1/c", "share_of_atoms": 0.238, "formation_energy_eV_per_atom": -0.137, "structure_is_from": "the Materials Project"}], "energy_above_that_mixture_meV_per_atom": 11}, "structure": {"cell": {"a": 6.657, "b": 6.648, "c": 9.881, "alpha": 89.64, "beta": 99.45, "gamma": 104.65}, "sites": [["Fr", "2i", 0.1658, 0.3264, 0.4307], ["As", "2i", 0.1834, 0.3584, 0.9494], ["As", "2i", 0.4035, 0.8926, 0.1737], ["Se", "2i", 0.0706, 0.8117, 0.2548], ["Se", "2i", 0.1639, 0.7068, 0.9094], ["Se", "2i", 0.4164, 0.9159, 0.5915], ["Se", "2i", 0.4756, 0.4191, 0.7911]], "relaxed_in": "r²SCAN+rVV10", "before_relaxation": {"source": "a guess, made by putting other elements into another crystal's structure, with its cell estimated from like compounds, by learned potentials and a fit to DFT's volumes", "space_group": "P-1", "cell": {"a": 6.676, "b": 7.252, "c": 10.079, "alpha": 92.37, "beta": 97.81, "gamma": 104.98}, "sites": [["Fr", "2i", 0.154, 0.2954, 0.4109], ["As", "2i", 0.1823, 0.3771, 0.9324], ["As", "2i", 0.4111, 0.8669, 0.1863], ["Se", "2i", 0.0747, 0.7825, 0.2675], ["Se", "2i", 0.1771, 0.7011, 0.9141], ["Se", "2i", 0.4161, 0.9272, 0.5903], ["Se", "2i", 0.4704, 0.4183, 0.7766]]}}, "notes_on_the_results": {"notes": ["Through its 4 Se, As1 shares an edge with 1 As, and corners with 2 As (As–Se–As 101 to 103°). Through its 3 Se, As2 shares corners with 2 As (As–Se–As 101 to 103°). That count leaves out Fr.", "The strongest bonds, judged by their lengths, form a three-dimensional network, which would be layers without the As–Se bonds of 2.83 Å or more.", "The formation energy is relative to bcc Fr (a calculated form, as the solid has never been made), grey As and trigonal Se.", "No moments survive from a start with parallel spins.", "The band gap is indirect, from the zone-boundary point k = (0, 0, 0.5) to a point near k = (0.33, −0.48, 0.36). The least direct gap lies at a point near k = (−0.13, 0.52, 0.36). Here k is in the reciprocal axes of the conventional cell."]}, "run_times": {"relaxation_and_ground_state": ["The learned potential PET-MAD, first guess at the structure, which DFT may not use (14 atoms): 15 s on 4 vCPUs (AMD EPYC).", "r²SCAN+rVV10 single point, 2 runs (14 atoms): 35 s (120 k-points) and 42 s (24 k-points, spin-polarised) on 16 vCPUs (Intel Xeon).", "r²SCAN+rVV10 single point (14 atoms, 18 k-points): 55 s on 4 vCPUs (Intel Xeon).", "r²SCAN+rVV10 relaxation, 2 runs (14 atoms, 24 k-points): 91 s (7 steps) and 5.1 min (18 steps) on 16 vCPUs (Intel Xeon).", "r²SCAN+rVV10 single point with band energies, 4 runs (14 atoms, 24 k-points): from 18 s (bands at 10 k-points) to 44 s (bands at 115 k-points) on 16 vCPUs (Intel Xeon), summing to 2.2 min.", "r²SCAN+rVV10+SOC single point with band energies (14 atoms, 18 k-points, bands at 17 k-points): 2.7 min on 16 vCPUs (Intel Xeon).", "Together these used 3.5 vCPU-hours."]}}